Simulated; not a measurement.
{"formula": "WCoNi6", "space_group": "Fmmm", "property": "relaxed structure and formation energy", "method": {"name": "r²SCAN", "program": "dft", "known_error": "On magnetic metals in our tests, it missed measured formation enthalpies by 0.08 eV per atom and volumes by 2% on average. Its competing phases and elements may have used any of our builds. Put on one zero, their energies agreed within 0.13 meV per atom in nine of ten, but about one magnetic run in fifty ended in another state."}, "notes": ["A learned potential took the relaxation's first steps, and DFT finished it. No distortion of lower symmetry was looked for, except any that an order of spins or orbitals brings, so the crystal may be unstable against one.", "The values with spin–orbit coupling rest on a further run, with no atom moved and the spins started along c. All the others leave it out.", "The hull is built from a list of measured and predicted phases of these elements, in the same method. Most of those were relaxed by a learned potential and then loosely by DFT, which in a few left the potential's cell as it was.", "In our tests the cohesive energies of 22 transition metals missed by 0.4 eV per atom on average, and a compound carries its elements' errors in proportion.", "The states at the Fermi level are averaged over about 0.1 eV.", "A label such as Ni1 counts that element's sites, in the structure's order.", "The formation energy is relative to bcc W, ferromagnetic fcc Co (lower in r²SCAN than its usual form) and ferromagnetic fcc Ni.", "Our list of phases has no other structure of this formula, so none was compared.", "r²SCAN puts the magnetic metals Cr, Fe and Co too low in energy beside many of their compounds, so one that has been made can seem unstable, most of all where that element is among its competing phases. In our tests, the formation energies of CoSb, Co₂P, Zr₂Co, HfCo₂, FeGe, FeSi and Cr₃Si lay about 0.1 to 0.2 eV per atom above measured ones, but those of Pt's alloys with Cr or Fe (CrPt₃, FePt, FePt₃ and Fe₃Pt) lay about as far below.", "r²SCAN can give a metal moments that are too large, or that the real one lacks, and can choose the wrong order."], "caution": "Some of these results are doubtful; see the notes after them.", "values": {"formation_energy_eV_per_atom": 0.034, "energy_above_hull_meV_per_atom": 79, "cohesive_energy_eV_per_atom": 5.04, "band_gap_eV": 0.0, "states_at_fermi_level_per_eV_per_atom": 0.75, "unenhanced_sommerfeld_coefficient_mJ_per_K2_per_mol_of_atoms": 1.77, "density_g_per_cm3": 11.12, "volume_Å3_per_atom": 11.11, "magnetic_order": "antiferromagnetic", "kind_of_order_is_decided_in_this_method": true, "net_moment_μB_per_formula_unit": 0.0, "formation_energy_with_spin_orbit_eV_per_atom": 0.037, "band_gap_with_spin_orbit_eV": 0.0, "states_at_fermi_level_with_spin_orbit_per_eV_per_atom": 0.76, "dimensions_of_bonding": 3, "is_polar": false, "nearest_neighbours_Å": {"Ni–Ni": 2.45, "Co–Ni": 2.46, "W–Ni": 2.5}, "neighbours": {"W": "10 Ni (2 at 2.50 and 8 at 2.51 Å) and 2 Co at 2.52 Å [cuboctahedron]", "Co": "10 Ni (2 at 2.46 and 8 at 2.51 Å) and 2 W at 2.52 Å [cuboctahedron]", "Ni1": "1 Co at 2.46 Å, 10 Ni (4 at 2.49, 4 at 2.51 and 2 at 2.52 Å) and 1 W at 2.50 Å [cuboctahedron]", "Ni2": "8 Ni at 2.45 to 2.52 Å, 2 W at 2.51 Å and 2 Co at 2.51 Å [cuboctahedron]"}, "lowest_mixture_of_other_formulas": [{"formula": "WNi4", "space_group": "I4/m", "share_of_atoms": 0.625, "formation_energy_eV_per_atom": -0.061, "structure_is_from": "the Materials Project"}, {"formula": "CoNi", "space_group": "Pmma", "share_of_atoms": 0.214, "formation_energy_eV_per_atom": -0.024, "structure_is_from": "our own calculations"}, {"formula": "CoNi8", "space_group": "I4/mmm", "share_of_atoms": 0.161, "formation_energy_eV_per_atom": -0.007, "structure_is_from": "Alexandria"}], "energy_above_that_mixture_meV_per_atom": 79}, "structure": {"cell": {"a": 5.04, "b": 7.112, "c": 9.917}, "sites": [["W", "4a", 0, 0, 0], ["Co", "4b", 0, 0, 0.5], ["Ni", "8i", 0, 0, 0.2521], ["Ni", "16j", 0.25, 0.25, 0.1263]], "relaxed_in": "r²SCAN", "before_relaxation": {"source": "a calculated one from the Alexandria database", "space_group": "Fmmm", "cell": {"a": 5.066, "b": 7.173, "c": 10.043}, "sites": [["W", "4a", 0, 0, 0], ["Co", "4b", 0, 0, 0.5], ["Ni", "8i", 0, 0, 0.2523], ["Ni", "16j", 0.25, 0.25, 0.126]]}}, "notes_on_the_results": {"notes": ["In its magnetic order, a distortion strains the crystal by up to 0.2%, which is averaged out in the structure that is given."]}, "run_times": {"relaxation_and_ground_state": ["The learned potential PET-OMat, first guess at the structure, which DFT may not use (8 atoms): 8 s on 4 vCPUs (Intel Xeon).", "r²SCAN single point, 4 runs (8 atoms): from 14 s (384 k-points, light settings) to 25 s (384 k-points, spin-polarised, light settings) on 4 vCPUs (Intel Xeon), summing to 82 s.", "r²SCAN single point, 11 runs (spin-polarised): from 20 s (16 atoms, 192 k-points, light settings) to 2.3 min (32 atoms, 256 k-points) on 16 vCPUs (Intel Xeon), summing to 9.2 min.", "r²SCAN relaxation, 3 runs (spin-polarised): from 16 s (8 atoms, 432 k-points, 5 steps) to 2.4 min (16 atoms, 216 k-points, 6 steps) on 16 vCPUs (Intel Xeon), summing to 4.2 min.", "r²SCAN single point with band energies, 3 runs (16 atoms, 512 k-points, spin-polarised): from 3.1 min to 4.2 min (both of those: bands at 222 k-points) on 16 vCPUs (Intel Xeon), summing to 11 min.", "r²SCAN single point with density of states (16 atoms, 120 k-points, 960-point k-mesh for the density of states, spin-polarised): 2.2 min on 16 vCPUs (Intel Xeon).", "r²SCAN+SOC single point with density of states (16 atoms, 120 k-points, 960-point k-mesh for the density of states): 6.2 min on 16 vCPUs (Intel Xeon).", "Together these used 8.7 vCPU-hours."]}}